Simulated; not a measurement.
{"series": "dissociative adsorption, as the crystal changes (reaction: H₂S(g) → SH* + H*; face: (001)-2×1; cover of the other sites: H; site: the two atoms of one dimer)", "what_changes": "the crystal", "about": "These values are gathered from the members' own records, and the series may have further members that aren't given here. A pair of members is compared in the methods that have both. The methods disagree on it if two put it in opposite orders, each by more than any stated margin, and it's otherwise too close to tell if one is within that margin. Signs are counted likewise. A percentage is null where the mean size is within the margin. Agreement between methods doesn't show that they're right.", "quantities": [{"quantity": "the barrier from the lowest earlier minimum on the surface to the saddle, in eV", "methods_and_checks": ["Plane-wave PAW DFT on slabs in the DFT code, with no zero-point terms. A learned potential proposed the structures, r²SCAN+rVV10 converged them, and any other method is a single point on those. This sort of step missed our check against measurements. Against 3 measured activation energies of hydrides' and HCl's sticking on Si(001) and Ge(001), with zero-point terms added and the lowest of our mechanisms for each, r²SCAN+rVV10 was off by 0.33 eV on average (98% of their mean size), and too low in each. On the same structures the error was 0.26 eV (77%) in HSE06-D3(BJ), 0.21 eV (62%) in rev-vdW-DF2, 0.19 eV (57%) in RPBE. An apparent activation energy of sticking is only a rough measure of the saddle's energy from the gas. RPBE has no dispersion term, so can put a state that dispersion binds, as it does a large adsorbed molecule, far too high. The methods' agreement is therefore also counted without it. A value “on a cluster” is a hybrid's on the slab, corrected to the named method on a cluster that is cut from it, and so isn't independent of that hybrid's."], "members": [{"member": "Ge, at the two atoms of one dimer (bare Ge and bare Ge)", "r²SCAN+rVV10": 0.2, "HSE06-D3(BJ)": 0.27, "rev-vdW-DF2": 0.28, "RPBE": 0.3, "ωB97M-V on a cluster": 0.5}, {"member": "Si, at the two atoms of one dimer (bare Si and bare Si)", "r²SCAN+rVV10": 0.06, "CCSD(T) on a cluster": 0.16, "HSE06-D3(BJ)": 0.08, "rev-vdW-DF2": 0.06, "RPBE": 0.06, "ωB97M-V on a cluster": 0.19}], "agreement": {"margin": 0.03, "all methods but RPBE and ωB97M-V on a cluster and CCSD(T) on a cluster": {"on_each_member's_sign": {"agree": 2, "disagree": 0}, "on_each_pair's_order": {"agree": 1, "disagree": 0}}, "all methods": {"on_each_member's_sign": {"agree": 2, "disagree": 0}, "on_each_pair's_order": {"agree": 1, "disagree": 0}}, "HSE06-D3(BJ) against r²SCAN+rVV10": {"on_each_member's_sign": {"agree": 2, "disagree": 0}, "on_each_pair's_order": {"agree": 1, "disagree": 0}, "mean_difference": 0.045, "mean_absolute_difference_as_percent_of_the_mean_size": 34.6, "mean_absolute_difference_in_changes_between_members_as_percent_of_their_mean_size": 35.7}, "rev-vdW-DF2 against r²SCAN+rVV10": {"on_each_member's_sign": {"agree": 2, "disagree": 0}, "on_each_pair's_order": {"agree": 1, "disagree": 0}, "mean_difference": 0.04, "mean_absolute_difference_as_percent_of_the_mean_size": 30.8, "mean_absolute_difference_in_changes_between_members_as_percent_of_their_mean_size": 57.1}, "RPBE against r²SCAN+rVV10": {"on_each_member's_sign": {"agree": 2, "disagree": 0}, "on_each_pair's_order": {"agree": 1, "disagree": 0}, "mean_difference": 0.05, "mean_absolute_difference_as_percent_of_the_mean_size": 38.5, "mean_absolute_difference_in_changes_between_members_as_percent_of_their_mean_size": 71.4}, "ωB97M-V on a cluster against r²SCAN+rVV10": {"on_each_member's_sign": {"agree": 2, "disagree": 0}, "on_each_pair's_order": {"agree": 1, "disagree": 0}, "mean_difference": 0.215, "mean_absolute_difference_as_percent_of_the_mean_size": 165.4, "mean_absolute_difference_in_changes_between_members_as_percent_of_their_mean_size": 121.4}}}, {"quantity": "the largest rise on the whole way from the reactants to the products, any desorption included, in eV", "methods_and_checks": ["Plane-wave PAW DFT on slabs in the DFT code, with no zero-point terms. A learned potential proposed the structures, r²SCAN+rVV10 converged them, and any other method is a single point on those. This sort of step missed our check against measurements. Against 3 measured activation energies of hydrides' and HCl's sticking on Si(001) and Ge(001), with zero-point terms added and the lowest of our mechanisms for each, r²SCAN+rVV10 was off by 0.33 eV on average (98% of their mean size), and too low in each. On the same structures the error was 0.26 eV (77%) in HSE06-D3(BJ), 0.21 eV (62%) in rev-vdW-DF2, 0.19 eV (57%) in RPBE. An apparent activation energy of sticking is only a rough measure of the saddle's energy from the gas. RPBE has no dispersion term, so can put a state that dispersion binds, as it does a large adsorbed molecule, far too high. The methods' agreement is therefore also counted without it. A value “on a cluster” is a hybrid's on the slab, corrected to the named method on a cluster that is cut from it, and so isn't independent of that hybrid's."], "members": [{"member": "Ge, at the two atoms of one dimer (bare Ge and bare Ge)", "r²SCAN+rVV10": 0.2, "HSE06-D3(BJ)": 0.27, "rev-vdW-DF2": 0.28, "RPBE": 0.3, "ωB97M-V on a cluster": 0.5}, {"member": "Si, at the two atoms of one dimer (bare Si and bare Si)", "r²SCAN+rVV10": 0.06, "CCSD(T) on a cluster": 0.16, "HSE06-D3(BJ)": 0.08, "rev-vdW-DF2": 0.06, "RPBE": 0.06, "ωB97M-V on a cluster": 0.19}], "agreement": {"margin": 0.03, "all methods but RPBE and ωB97M-V on a cluster and CCSD(T) on a cluster": {"on_each_member's_sign": {"agree": 2, "disagree": 0}, "on_each_pair's_order": {"agree": 1, "disagree": 0}}, "all methods": {"on_each_member's_sign": {"agree": 2, "disagree": 0}, "on_each_pair's_order": {"agree": 1, "disagree": 0}}, "HSE06-D3(BJ) against r²SCAN+rVV10": {"on_each_member's_sign": {"agree": 2, "disagree": 0}, "on_each_pair's_order": {"agree": 1, "disagree": 0}, "mean_difference": 0.045, "mean_absolute_difference_as_percent_of_the_mean_size": 34.6, "mean_absolute_difference_in_changes_between_members_as_percent_of_their_mean_size": 35.7}, "rev-vdW-DF2 against r²SCAN+rVV10": {"on_each_member's_sign": {"agree": 2, "disagree": 0}, "on_each_pair's_order": {"agree": 1, "disagree": 0}, "mean_difference": 0.04, "mean_absolute_difference_as_percent_of_the_mean_size": 30.8, "mean_absolute_difference_in_changes_between_members_as_percent_of_their_mean_size": 57.1}, "RPBE against r²SCAN+rVV10": {"on_each_member's_sign": {"agree": 2, "disagree": 0}, "on_each_pair's_order": {"agree": 1, "disagree": 0}, "mean_difference": 0.05, "mean_absolute_difference_as_percent_of_the_mean_size": 38.5, "mean_absolute_difference_in_changes_between_members_as_percent_of_their_mean_size": 71.4}, "ωB97M-V on a cluster against r²SCAN+rVV10": {"on_each_member's_sign": {"agree": 2, "disagree": 0}, "on_each_pair's_order": {"agree": 1, "disagree": 0}, "mean_difference": 0.215, "mean_absolute_difference_as_percent_of_the_mean_size": 165.4, "mean_absolute_difference_in_changes_between_members_as_percent_of_their_mean_size": 121.4}}}, {"quantity": "the saddle's energy from the gas, in eV", "methods_and_checks": ["Plane-wave PAW DFT on slabs in the DFT code, with no zero-point terms. A learned potential proposed the structures, r²SCAN+rVV10 converged them, and any other method is a single point on those. This sort of step missed our check against measurements. Against 3 measured activation energies of hydrides' and HCl's sticking on Si(001) and Ge(001), with zero-point terms added and the lowest of our mechanisms for each, r²SCAN+rVV10 was off by 0.33 eV on average (98% of their mean size), and too low in each. On the same structures the error was 0.26 eV (77%) in HSE06-D3(BJ), 0.21 eV (62%) in rev-vdW-DF2, 0.19 eV (57%) in RPBE. An apparent activation energy of sticking is only a rough measure of the saddle's energy from the gas. RPBE has no dispersion term, so can put a state that dispersion binds, as it does a large adsorbed molecule, far too high. The methods' agreement is therefore also counted without it. A value “on a cluster” is a hybrid's on the slab, corrected to the named method on a cluster that is cut from it, and so isn't independent of that hybrid's."], "members": [{"member": "Ge, at the two atoms of one dimer (bare Ge and bare Ge)", "r²SCAN+rVV10": -0.47, "HSE06-D3(BJ)": -0.45, "rev-vdW-DF2": -0.31, "RPBE": 0.07, "ωB97M-V on a cluster": -0.2}, {"member": "Si, at the two atoms of one dimer (bare Si and bare Si)", "r²SCAN+rVV10": -0.67, "CCSD(T) on a cluster": -0.49, "HSE06-D3(BJ)": -0.74, "rev-vdW-DF2": -0.62, "RPBE": -0.24, "ωB97M-V on a cluster": -0.58}], "agreement": {"margin": 0.03, "all methods but RPBE and ωB97M-V on a cluster and CCSD(T) on a cluster": {"on_each_member's_sign": {"agree": 2, "disagree": 0}, "on_each_pair's_order": {"agree": 1, "disagree": 0}}, "all methods": {"on_each_member's_sign": {"agree": 1, "disagree": 1}, "on_each_pair's_order": {"agree": 1, "disagree": 0}}, "HSE06-D3(BJ) against r²SCAN+rVV10": {"on_each_member's_sign": {"agree": 2, "disagree": 0}, "on_each_pair's_order": {"agree": 1, "disagree": 0}, "mean_difference": -0.025, "mean_absolute_difference_as_percent_of_the_mean_size": 7.9, "mean_absolute_difference_in_changes_between_members_as_percent_of_their_mean_size": 45.0}, "rev-vdW-DF2 against r²SCAN+rVV10": {"on_each_member's_sign": {"agree": 2, "disagree": 0}, "on_each_pair's_order": {"agree": 1, "disagree": 0}, "mean_difference": 0.105, "mean_absolute_difference_as_percent_of_the_mean_size": 18.4, "mean_absolute_difference_in_changes_between_members_as_percent_of_their_mean_size": 55.0}, "RPBE against r²SCAN+rVV10": {"on_each_member's_sign": {"agree": 1, "disagree": 1}, "on_each_pair's_order": {"agree": 1, "disagree": 0}, "mean_difference": 0.485, "mean_absolute_difference_as_percent_of_the_mean_size": 85.1, "mean_absolute_difference_in_changes_between_members_as_percent_of_their_mean_size": 55.0}, "ωB97M-V on a cluster against r²SCAN+rVV10": {"on_each_member's_sign": {"agree": 2, "disagree": 0}, "on_each_pair's_order": {"agree": 1, "disagree": 0}, "mean_difference": 0.18, "mean_absolute_difference_as_percent_of_the_mean_size": 31.6, "mean_absolute_difference_in_changes_between_members_as_percent_of_their_mean_size": 90.0}}}, {"quantity": "the adsorption energy, in eV", "methods_and_checks": ["Plane-wave PAW DFT on slabs in the DFT code, with no zero-point terms. A learned potential proposed the structures, r²SCAN+rVV10 converged them, and any other method is a single point on those. This sort of step missed our check against measurements. Against 3 measured activation energies of hydrides' and HCl's sticking on Si(001) and Ge(001), with zero-point terms added and the lowest of our mechanisms for each, r²SCAN+rVV10 was off by 0.33 eV on average (98% of their mean size), and too low in each. On the same structures the error was 0.26 eV (77%) in HSE06-D3(BJ), 0.21 eV (62%) in rev-vdW-DF2, 0.19 eV (57%) in RPBE. An apparent activation energy of sticking is only a rough measure of the saddle's energy from the gas. RPBE has no dispersion term, so can put a state that dispersion binds, as it does a large adsorbed molecule, far too high. The methods' agreement is therefore also counted without it. A value “on a cluster” is a hybrid's on the slab, corrected to the named method on a cluster that is cut from it, and so isn't independent of that hybrid's."], "members": [{"member": "Ge, at the two atoms of one dimer (bare Ge and bare Ge)", "r²SCAN+rVV10": -0.67, "HSE06-D3(BJ)": -0.72, "rev-vdW-DF2": -0.59, "RPBE": -0.23, "ωB97M-V on a cluster": -0.7}, {"member": "Si, at the two atoms of one dimer (bare Si and bare Si)", "r²SCAN+rVV10": -0.73, "CCSD(T) on a cluster": -0.65, "HSE06-D3(BJ)": -0.82, "rev-vdW-DF2": -0.68, "RPBE": -0.3, "ωB97M-V on a cluster": -0.77}], "agreement": {"margin": 0.03, "all methods but RPBE and ωB97M-V on a cluster and CCSD(T) on a cluster": {"on_each_member's_sign": {"agree": 2, "disagree": 0}, "on_each_pair's_order": {"agree": 1, "disagree": 0}}, "all methods": {"on_each_member's_sign": {"agree": 2, "disagree": 0}, "on_each_pair's_order": {"agree": 1, "disagree": 0}}, "HSE06-D3(BJ) against r²SCAN+rVV10": {"on_each_member's_sign": {"agree": 2, "disagree": 0}, "on_each_pair's_order": {"agree": 1, "disagree": 0}, "mean_difference": -0.07, "mean_absolute_difference_as_percent_of_the_mean_size": 10.0, "mean_absolute_difference_in_changes_between_members_as_percent_of_their_mean_size": 66.7}, "rev-vdW-DF2 against r²SCAN+rVV10": {"on_each_member's_sign": {"agree": 2, "disagree": 0}, "on_each_pair's_order": {"agree": 1, "disagree": 0}, "mean_difference": 0.065, "mean_absolute_difference_as_percent_of_the_mean_size": 9.3, "mean_absolute_difference_in_changes_between_members_as_percent_of_their_mean_size": 50.0}, "RPBE against r²SCAN+rVV10": {"on_each_member's_sign": {"agree": 2, "disagree": 0}, "on_each_pair's_order": {"agree": 1, "disagree": 0}, "mean_difference": 0.435, "mean_absolute_difference_as_percent_of_the_mean_size": 62.1, "mean_absolute_difference_in_changes_between_members_as_percent_of_their_mean_size": 16.7}, "ωB97M-V on a cluster against r²SCAN+rVV10": {"on_each_member's_sign": {"agree": 2, "disagree": 0}, "on_each_pair's_order": {"agree": 1, "disagree": 0}, "mean_difference": -0.035, "mean_absolute_difference_as_percent_of_the_mean_size": 5.0, "mean_absolute_difference_in_changes_between_members_as_percent_of_their_mean_size": 16.7}}}, {"quantity": "the reaction energy, in eV", "methods_and_checks": ["Plane-wave PAW DFT on slabs in the DFT code, with no zero-point terms. A learned potential proposed the structures, r²SCAN+rVV10 converged them, and any other method is a single point on those. This sort of step missed our check against measurements. Against 3 measured activation energies of hydrides' and HCl's sticking on Si(001) and Ge(001), with zero-point terms added and the lowest of our mechanisms for each, r²SCAN+rVV10 was off by 0.33 eV on average (98% of their mean size), and too low in each. On the same structures the error was 0.26 eV (77%) in HSE06-D3(BJ), 0.21 eV (62%) in rev-vdW-DF2, 0.19 eV (57%) in RPBE. An apparent activation energy of sticking is only a rough measure of the saddle's energy from the gas. RPBE has no dispersion term, so can put a state that dispersion binds, as it does a large adsorbed molecule, far too high. The methods' agreement is therefore also counted without it. A value “on a cluster” is a hybrid's on the slab, corrected to the named method on a cluster that is cut from it, and so isn't independent of that hybrid's."], "members": [{"member": "Ge, at the two atoms of one dimer (bare Ge and bare Ge)", "r²SCAN+rVV10": -1.88, "HSE06-D3(BJ)": -1.9, "rev-vdW-DF2": -1.49, "RPBE": -1.17, "ωB97M-V on a cluster": -1.92}, {"member": "Si, at the two atoms of one dimer (bare Si and bare Si)", "r²SCAN+rVV10": -2.76, "CCSD(T) on a cluster": -2.71, "HSE06-D3(BJ)": -2.76, "rev-vdW-DF2": -2.53, "RPBE": -2.18, "ωB97M-V on a cluster": -2.8}], "agreement": {"margin": 0.03, "all methods but RPBE and ωB97M-V on a cluster and CCSD(T) on a cluster": {"on_each_member's_sign": {"agree": 2, "disagree": 0}, "on_each_pair's_order": {"agree": 1, "disagree": 0}}, "all methods": {"on_each_member's_sign": {"agree": 2, "disagree": 0}, "on_each_pair's_order": {"agree": 1, "disagree": 0}}, "HSE06-D3(BJ) against r²SCAN+rVV10": {"on_each_member's_sign": {"agree": 2, "disagree": 0}, "on_each_pair's_order": {"agree": 1, "disagree": 0}, "mean_difference": -0.01, "mean_absolute_difference_as_percent_of_the_mean_size": 0.4, "mean_absolute_difference_in_changes_between_members_as_percent_of_their_mean_size": 2.3}, "rev-vdW-DF2 against r²SCAN+rVV10": {"on_each_member's_sign": {"agree": 2, "disagree": 0}, "on_each_pair's_order": {"agree": 1, "disagree": 0}, "mean_difference": 0.31, "mean_absolute_difference_as_percent_of_the_mean_size": 13.4, "mean_absolute_difference_in_changes_between_members_as_percent_of_their_mean_size": 18.2}, "RPBE against r²SCAN+rVV10": {"on_each_member's_sign": {"agree": 2, "disagree": 0}, "on_each_pair's_order": {"agree": 1, "disagree": 0}, "mean_difference": 0.645, "mean_absolute_difference_as_percent_of_the_mean_size": 27.8, "mean_absolute_difference_in_changes_between_members_as_percent_of_their_mean_size": 14.8}, "ωB97M-V on a cluster against r²SCAN+rVV10": {"on_each_member's_sign": {"agree": 2, "disagree": 0}, "on_each_pair's_order": {"agree": 1, "disagree": 0}, "mean_difference": -0.04, "mean_absolute_difference_as_percent_of_the_mean_size": 1.7, "mean_absolute_difference_in_changes_between_members_as_percent_of_their_mean_size": 0.0}}}]}